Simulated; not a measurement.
{"formula": "SnTe3O8", "space_group": "Ia-3", "property": "point defect", "of": {"defect": "interstitial Te"}, "method": {"name": "r²SCAN supercell at one k-point, searched from several starting structures in PBEsol, corrected for its size, and set against HSE06's band edges", "program": "VASP 6.6.1, with our DFT code for the band edges and the permittivity, and pydefect 0.10.1 for the correction"}, "notes": ["The band edges are HSE06's, by our DFT code, 4.7 eV apart. Aligned by the mean electrostatic potential, HSE06's valence-band top lies 0.57 eV below r²SCAN's, and its conduction-band bottom 0.26 eV above r²SCAN's, whose gap is 3.82 eV with the supercell's settings. These values leave out spin–orbit coupling, which narrows the ground state's gap by 0.05 eV. Unless it is said below, a deep level stays put while those edges move, so its depth changes by that edge's shift.", "Each charge's spin was chosen at a k-point that splits degenerate levels, and in PBEsol unless another came close there, so a higher one may be the true one. Only its likeliest places were calculated, so a lower one may have been missed. Only the nearest neighbours are listed, so longer bonds may be left out.", "The remaining notes are on the crystal's structure and ground state.", "The gap in r²SCAN is typically 20 to 30% too narrow, by our tests."], "caution": "Some of these results are doubtful; see the notes after them.", "values": {"stable_charges": null, "transition_levels": null, "formation_energy_with_fermi_level_at_valence_band_top_eV": null, "formation_energy_with_fermi_level_in_mid_gap_eV": null}, "structure": {"cell": {"a": 11.256}, "sites": [["Sn", "8a", 0, 0, 0], ["Te", "24d", 0.2024, 0, 0.25], ["O", "16c", 0.1662, 0.1662, 0.1662], ["O", "48e", 0.0674, 0.1391, 0.5966]], "relaxed_in": "r²SCAN", "starting_structure": "a measured one from the Crystallography Open Database"}, "ground_state": {"method": "r²SCAN", "program": "our DFT code", "energy_above_hull_meV_per_atom": 0, "magnetic_order": "none"}, "notes_on_the_results": {"notes": ["Charges from +6 to −4 were calculated, in a supercell of 48 atoms whose images lie 9.7 Å apart. There, at one mean-value k-point, away from Γ, VASP relaxed 33 defect structures with PBEsol, and then, with r²SCAN, the best at each charge that the defect held. A relaxation stops, often at its first step in the second functional, once it is predicted to gain under 4 meV more in the first or 8 meV in the second, and that gain is counted. One that runs out of steps may have up to 50 meV left. The size correction (after Kumagai and Oba) uses a static permittivity of 64.", "The defect's levels aren't settled, since at a charge of +6, +4, −3 and −4 the whole cell rearranged. Started from the same rearrangement, the perfect supercell gains nothing that matters in PBEsol, so the rearrangement is the defect's own, and reaches too far for this cell.", "The study goes on without counting those runs of the defect, so none of the numbers below is settled. That leaves no calculated state at a charge of −3 and −4, though one there may be stable. It may lie far lower, so any formation energy below may be far too high, and any charge beyond those that were calculated is a guess. As the Fermi level rises through the gap, the defect's charge goes from +6 to +5, then +4, then +2, then −2. (+6/+5) lies 0.88 eV above the valence-band top and 3.77 eV below the conduction-band bottom. (+5/+4) lies 1.13 eV above the valence-band top and 3.52 eV below the conduction-band bottom. (+4/+2) lies 1.53 eV above the valence-band top and 3.12 eV below the conduction-band bottom. It takes more than one electron at once (negative U), and there the charge +3 lies 0.26 eV higher. (+2/−2) lies 3.25 eV above the valence-band top and 1.40 eV below the conduction-band bottom. It takes more than one electron at once (negative U), and there the charge +1 lies 0.06 eV higher, 0 lies 0.16 eV higher and −1 lies 0.50 eV higher.", "At a charge of +4, it has 6 O at 2.08 to 2.36 Å. At a charge of +5, with one unpaired electron and 68% of the atoms' spin on two Te and five O, it has 6 O at 2.03 to 2.31 Å. At a charge of +2, it has 2 O at 1.89 to 1.92 Å, and one Te atom has moved 1.2 Å away from it. At a charge of +6, it has 6 O at 1.91 to 2.23 Å. At a charge of −2, it has 1 Sn at 2.69 Å, 4 Te at 2.70 to 3.22 Å and 7 O at 2.72 to 3.12 Å, and 2 O atoms have moved 1.1 to 1.2 Å away from it.", "Formation energy, not settled: 2.66 eV with the Fermi level in mid-gap (−7.05 eV at the valence-band top and 1.71 eV at the conduction-band bottom), under the conditions of growth that favour the defect most, with a chemical potential, counted from the element at 0 K, of 0.00 eV for Te, in equilibrium with elemental Te. Under the conditions that favour it least, it costs 1.04 eV more. Where the energy is below zero, the defect would form until it had moved the Fermi level.", "At a charge of +4 the defect can capture an electron from the conduction-band bottom, which frees 2.87 eV. Its luminescence isn't settled, since its levels aren't, so these numbers are only for information. The atoms then rearrange, by 42.0 amu^½ Å in mass-weighted distance, and give 1.87 eV to phonons, so the emission peaks at 0.99 eV. Of that relaxation, 0.88 eV is the correction for the cell's size, mostly for the ions' polarisation beyond it. The motion and its forces are only those within the cell. An atom moves by 1.5 Å or more, so that distance is too long if a like site lies nearer. By the forces that set off that motion, the phonons' mean energy is 30 meV, and so the Huang–Rhys factor is 62. That makes the band 0.56 eV wide at half its height in the cold, and 0.77 eV at 300 K. The two states' parabolas cross 0.13 eV up, which is the classical barrier to capture without light. Any error in HSE06's gap passes into these energies. This capture is at the level (+4/+3), 1.79 eV above the valence-band top and 2.87 eV below the conduction-band bottom. That isn't among the levels above, since the state at a charge of +3 misses being stable by 0.26 eV where it comes nearest. In that state, with one unpaired electron and 62% of the atoms' spin on three Te and three O, it has 2 O at 1.87 to 1.90 Å, and one Te atom has moved 1.3 Å away from it.", "At a charge of +6, +4, +3, +2, 0, −3 and −4 at least one starting structure didn't settle, or rearranged the whole cell, and is left out. At a charge of +6 the correction for the cell's size is 4.5 eV. It takes the charge as a point, and hasn't been tested here at so high a charge, so what rests on that state is less sure than usual.", "These further numbers aren't settled. States at a charge of +6, +4, −3 and −4 aren't counted, since the whole cell rearranged. If they are counted, then by r²SCAN's own states, at +6, +5, +4, +3, +2, +1, 0, −1, −2, −3 and −4, (+6/+4) lies 1.09 eV above the valence-band top, (+4/+2) lies 2.32 eV below the conduction-band bottom, (−2/−3) lies 0.83 eV below the conduction-band bottom and (−3/−4) lies 0.82 eV below the conduction-band bottom. The formation energy in mid-gap is then 2.66 eV, under the conditions of growth that favour the defect most."], "on_the_method": {"known_error": "This sort of defect wasn't checked systematically, but donors' levels deeper than 0.1 eV were 0.4 eV from measured ones on average, and anion vacancies' 0.6 eV; formation energies were 0.5 eV off for Schottky and Frenkel pairs, nearly all in halides, and a like calculation of neutral oxygen vacancies was 0.8 eV off."}}, "run_times": {"this_property": ["Our DFT code, r²SCAN single point (48 atoms, 3×3×3 k-mesh): 22 s on 4 vCPUs (Intel Xeon).", "Our DFT code, HSE06 single point (48 atoms, 2×2×2 k-mesh): 2.0 min on 16 vCPUs (Intel Xeon).", "Our DFT code, r²SCAN single point with band energies (48 atoms, 3×3×3 k-mesh, bands at 4 k-points): 21 s on 16 vCPUs (AMD EPYC).", "Our DFT code, r²SCAN DFPT Γ-point phonons, permittivity and Born charges with their ground state (48 atoms, 3×3×3 k-mesh, further k-points of its own for the field's response): 3.2 min on 16 vCPUs (AMD EPYC).", "pydefect, finite-size charge corrections, 42 runs: 2 to 4 s each on 4 vCPUs (AMD EPYC), summing to 1.8 min.", "Its runs, timed or not, include those on the perfect crystal, and any on an element, but not those behind its hull of competing phases."]}}